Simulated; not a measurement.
{"formula": "V1.5Mo1.5Si", "space_group": "Pm-3n", "property": "random alloy", "of": {"alloy": "(V1-xMox)3Si", "x": 0.5}, "method": {"name": "r²SCAN on a special quasirandom cell of 64 atoms, at 0 K and without the entropy of mixing", "program": "The DFT code, and icet 4.0 for the arrangement", "known_error": "We have no test on such alloys, and in our tests on eight alloys of two metals, the mixing energy missed the measured or fitted one by 17 meV per atom on average, and by 48 in Cu–Au."}, "notes": ["The formation energy is relative to bcc V, bcc Mo and diamond Si."], "structure": {"cell": {"a": 4.78}, "sites": [[{"V": 0.5, "Mo": 0.5}, "6c", 0.25, 0, 0.5], ["Si", "2a", 0, 0, 0]], "relaxed_in": "r²SCAN", "starting_structure": "one between the relaxed V3Si and Mo3Si, both begun in the structure of V3Si, which is a measured one from the Crystallography Open Database"}, "values": {"mixing_energy_meV_per_atom": -69.3, "interaction_parameter_eV_per_shared_site": -0.37, "formation_energy_eV_per_atom": -0.488, "net_spin_moment_μB_per_atom": 0.0, "density_g_per_cm3": 7.55, "volume_Å3_per_atom": 13.65, "volume_above_vegards_law_percent": -0.1}, "ground_state": {"method": "r²SCAN", "program": "dft", "energy_above_hull_meV_per_atom": 26}, "notes_on_the_results": {"notes": ["Among measured and predicted phases the hull is of V3Mo3Si2 (R32), and lies 95 meV per atom below the end members in this structure, from which the mixing energy is taken.", "The mixing energy takes the end members on their usual meshes, and would be −68.4 meV per atom with them on the cell's own k-points. In our tests on small cells of metals, the k-points left errors of up to 4 meV per atom in the mixing energy.", "The cell's spins were started in the ferromagnetic order that was found for V3Si. No other start was tried, so a lower state may exist, and a real alloy's spins may be disordered. The mixing energy is taken from each end member's own lowest state, which for Mo3Si has no moments.", "The cell ended with next to no moment.", "The structure is the supercell's average, in V3Si's symmetry, and the atoms lie up to 0.11 Å from its sites. A learned potential took the relaxation's first steps, and DFT finished it.", "The crystal lies 26 meV per atom above another structure of this formula, one from the Materials Project in space group R32. That structure has a formation energy of −0.515 eV per atom and 13.6 Å³ per atom, and is listed with 8 atoms in its primitive cell. On its own mesh of k-points, that structure's gap is zero in r²SCAN."]}, "run_times": {"this_property": ["r²SCAN single point, 11 runs (8 atoms): from 5 s (500 k-points, light settings) to 45 s (500 k-points, spin-polarised, light settings) on 4 vCPUs, summing to 2.8 min.", "r²SCAN single point, 3 runs (16 atoms, spin-polarised, light settings): from 6 s (6×6×6 k-mesh) to 16 s (250 k-points) on 16 vCPUs (AMD EPYC), summing to 32 s.", "r²SCAN relaxation (8 atoms, 500 k-points, spin-polarised, 4 steps): 4 s on 16 vCPUs (AMD EPYC).", "r²SCAN single point with band energies, 2 runs (8 atoms, 864 k-points, bands at 85 k-points, spin-polarised): 16 to 19 s each on 4 vCPUs (AMD EPYC).", "The learned potential PET-MAD, first guess at the structure, which DFT may not use (8 atoms): 13 s on 4 vCPUs (AMD EPYC).", "r²SCAN single point, 7 runs (8 atoms): from 5 s (5×5×5 k-mesh, spin-polarised) to 53 s (1,200 k-points, spin-polarised) on 4 vCPUs (AMD EPYC), summing to 1.9 min.", "r²SCAN single point (64 atoms, 150 k-points): 3.5 min on 16 vCPUs (AMD EPYC).", "r²SCAN relaxation (8 atoms, 500 k-points, 5 steps): 10 s on 4 vCPUs (AMD EPYC).", "r²SCAN relaxation, 2 runs (64 atoms, 4×4×4 k-mesh, spin-polarised, 4 steps): 7.0 to 7.8 min each on 16 vCPUs (AMD EPYC).", "r²SCAN single point with band energies (8 atoms, 500 k-points, bands at 85 k-points): 8 s on 4 vCPUs (AMD EPYC).", "The learned potential PET-OMat, relaxations of the shaken end members, with the choice of their supercell (64 atoms): 22 s on 4 vCPUs (AMD EPYC).", "icet and the learned potential PET-OMat, search for a special quasirandom structure, and its relaxation to start DFT from (64 atoms): 24 s on 4 vCPUs (AMD EPYC).", "Together these used 5.5 vCPU-hours.", "Its runs, timed or not, include those on its pure end members."]}}